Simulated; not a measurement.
{"material": "amorphous La₈₉Mg₁₁ oxide", "family": "amorphous high-κ oxides", "design": {"base": "La", "second": "Mg", "second_percent": 11, "third": null, "third_percent": 0, "fourth": null, "fourth_percent": 0, "nitrogen": 0}, "nominal_atomic_percent": {"La": 36.4, "Mg": 4.5, "O": 59.1}, "method": "One cell of this glass, which learned potentials quenched from the melt and DFT then relaxed. One cell's values scatter about the glass's. Springs kept the hot anions from pairing. So fast a quench leaves more disorder than a real glass has, and the composition may really crystallise or unmix. VASP then calculated the cells in r²SCAN+rVV10 at one k-point, without spin. A cell counts as relaxed if no force is over 0.15 eV/Å. A learned potential proposes how the ions follow a strain or a field, and directions in which it slides are pinned. That can leave one cell's modulus a fifth too high. The moduli are Voigt's averages, an upper bound. Neighbours are counted within 1.32 times the cation's usual distance to its three nearest anions, and their means are over the cations. The mean bond length averages each kind of bond's median. The formation energy is from the elements' crystals and molecules, whose runs had their own cutoff and k-meshes, with no correction. The electrons' responses are plain r²SCAN's. The spectrum is of independent electrons on a finer mesh, with the empty bands raised by HSE06's shift. Tauc's line is fitted where α is 30,000 to 200,000 per cm, and no gap is given where it ends well below the cells' lowest transitions. The index is at 633 nm, from ε∞ in a finite field, with that spectrum's dispersion.", "check_against_measurements": {"summary": "Against measurements on dense films and bulk glasses of oxides and oxynitrides, this method's mean error, and its root-mean-square error in a change, were: density 1% low and 5% (45 cases); Young's modulus 18% low and 21% (29 cases); index 1% high and 3% (34 cases); dielectric constant κ 3% low and 37% (76 cases); Tauc gap 13% low and 23% (31 cases, and 1 with no value). Over amorphous materials of all sorts, they were 1% high and 2% for 50 bond lengths, and 1% high and 13% for 53 coordination numbers. No formation energy or thermal conductivity was compared.", "properties": {"density": {"bar": "met", "least_change_taken_as_resolved": "12%"}, "Young's modulus": {"bar": "missed, with an error in a change of 21% (23% among films), against a bar of 11% and 64% for predicting no change", "least_change_taken_as_resolved": "26%"}, "refractive index": {"bar": "missed, with an error in a change of 4.1% among films, against a bar of 3.5% and 19% for predicting no change", "least_change_taken_as_resolved": "7%"}, "dielectric constant κ": {"bar": "missed, with an error in a change of 37% (45% among films), against a bar of 15% and 90% for predicting no change", "least_change_taken_as_resolved": "57%"}, "Tauc gap": {"bar": "missed, with an error in a change of 23%, against a bar of 9% and 39% for predicting no change", "least_change_taken_as_resolved": "26%"}, "mean bond length": {"bar": "missed, with an error in a change of 2.7% among films, against a bar of 2% and 22% for predicting no change", "least_change_taken_as_resolved": "4%"}, "mean coordination number": {"bar": "missed, with an error in a change of 13% (15% among films), against a bar of 10% and 69% for predicting no change", "least_change_taken_as_resolved": "17%"}}}, "known_limit": "In the comparison with measurements, five of nine films with much La or Zr had a calculated κ of 1.6 to 1.8 times the measured one, though two of LaLuO₃ had a third too little. So a rise in κ that comes from adding either may not be real.", "atoms_in_the_cell": {"La": 36, "Mg": 5, "O": 59}, "density_g_per_cm3": 5.926, "youngs_modulus_gpa": 82.506, "mean_coordination": 6.146, "mean_bond_length_angstrom": 2.414, "formation_energy_ev_per_atom": -3.544, "static_dielectric_constant": 25.71, "refractive_index": 2.052, "tauc_gap_ev": 4.879, "bulk_modulus_gpa": 78.736, "shear_modulus_gpa": 31.126, "electronic_dielectric_constant": 4.075, "hse06_gap_between_levels_at_gamma_ev": 4.399, "failures": [], "structure_from_the_learned_potential": {"cubic_cell_side_angstrom": 11.913, "positions_angstrom": {"La": [[7.864, 9.107, 6.068], [4.073, 8.134, 7.279], [11.126, 8.194, 6.879], [4.656, 11.141, 9.065], [4.85, 11.641, 5.615], [1.524, 11.357, 10.649], [2.199, 4.809, 1.585], [11.084, 3.685, 6.552], [4.788, 9.346, 0.517], [2.715, 0.34, 2.318], [5.296, 3.206, 2.89], [8.068, 2.963, 5.439], [1.905, 7.635, 10.359], [2.644, 4.436, 8.926], [2.215, 9.278, 4.408], [4.131, 2.236, 11.363], [11.615, 2.452, 3.011], [7.2, 8.449, 9.58], [5.575, 6.667, 4.025], [5.814, 5.105, 7.256], [7.729, 11.712, 11.337], [10.542, 6.329, 3.755], [8.303, 3.73, 1.277], [8.251, 8.075, 1.329], [10.61, 9.069, 10.657], [10.188, 11.684, 8.485], [10.863, 5.916, 0.184], [10.913, 2.069, 11.394], [11.236, 10.875, 1.494], [9.391, 5.901, 9.074], [5.181, 5.801, 11.058], [2.702, 2.702, 5.37], [1.889, 6.044, 5.333], [8.175, 0.172, 2.824], [7.64, 3.051, 9.45], [11.394, 11.79, 5.439]], "Mg": [[5.074, 2.149, 8.217], [1.919, 1.391, 8.097], [5.855, 10.243, 3.117], [0.813, 8.185, 1.639], [1.513, 10.021, 7.627]], "O": [[3.459, 11.692, 0.049], [6.364, 11.313, 1.544], [5.964, 10.214, 10.636], [8.923, 5.843, 1.945], [3.553, 4.705, 6.62], [1.305, 3.078, 7.349], [4.043, 10.648, 3.615], [9.245, 1.555, 0.944], [11.632, 3.863, 1.154], [3.275, 10.243, 6.514], [6.14, 8.44, 2.57], [0.977, 7.249, 3.498], [3.087, 4.481, 11.304], [0.561, 0.955, 1.193], [1.275, 4.014, 4.03], [6.987, 5.711, 9.323], [4.106, 5.199, 2.929], [1.108, 6.548, 0.555], [0.869, 9.328, 11.706], [3.902, 6.5, 9.094], [3.374, 2.548, 1.655], [3.733, 1.177, 7.275], [6.142, 7.238, 6.301], [5.886, 1.191, 9.79], [10.073, 3.836, 4.373], [4.363, 1.558, 4.233], [4.792, 3.746, 9.235], [11.761, 9.463, 8.767], [9.03, 7.4, 11.003], [9.38, 7.869, 4.797], [9.015, 4.123, 7.591], [6.418, 7.749, 11.708], [2.334, 1.784, 9.932], [6.161, 3.638, 0.409], [10.45, 0.201, 3.353], [9.055, 1.359, 9.877], [9.389, 4.076, 10.983], [7.52, 2.361, 3.183], [1.321, 10.069, 2.423], [5.953, 9.855, 7.703], [3.701, 7.533, 4.974], [8.941, 7.86, 7.978], [6.931, 10.891, 4.593], [11.117, 11.62, 10.919], [9.726, 10.387, 6.597], [6.405, 4.526, 4.863], [1.744, 7.732, 7.102], [0.701, 11.878, 7.997], [8.707, 10.263, 9.814], [0.503, 9.829, 5.822], [8.967, 10.372, 0.991], [11.588, 6.571, 9.89], [3.666, 7.519, 11.844], [11.487, 5.946, 6.001], [1.294, 1.109, 4.304], [6.612, 2.728, 7.261], [10.726, 8.069, 1.477], [10.098, 1.54, 6.499], [2.794, 9.747, 9.319]]}}, "structure_relaxed_by_dft": {"cubic_cell_side_angstrom": 11.934, "positions_angstrom": {"La": [[7.886, 9.13, 6.074], [4.077, 8.142, 7.288], [11.165, 8.212, 6.914], [4.669, 11.161, 9.076], [4.837, 11.661, 5.619], [1.538, 11.387, 10.695], [2.215, 4.829, 1.576], [11.107, 3.706, 6.542], [4.799, 9.351, 0.518], [2.719, 0.352, 2.331], [5.297, 3.213, 2.911], [8.088, 2.957, 5.433], [1.897, 7.654, 10.363], [2.677, 4.479, 8.912], [2.206, 9.299, 4.41], [4.139, 2.252, 11.39], [11.638, 2.466, 3.036], [7.213, 8.462, 9.586], [5.563, 6.676, 4.039], [5.868, 5.109, 7.253], [7.725, 11.729, 11.332], [10.552, 6.357, 3.76], [8.324, 3.731, 1.292], [8.256, 8.082, 1.33], [10.622, 9.091, 10.695], [10.23, 11.706, 8.512], [10.884, 5.929, 0.181], [10.917, 2.066, 11.442], [11.246, 10.896, 1.501], [9.407, 5.92, 9.08], [5.191, 5.815, 11.07], [2.717, 2.72, 5.375], [1.881, 6.056, 5.342], [8.178, 0.168, 2.808], [7.681, 3.046, 9.448], [11.407, 11.796, 5.442]], "Mg": [[5.09, 2.156, 8.233], [1.917, 1.402, 8.109], [5.859, 10.253, 3.126], [0.812, 8.201, 1.636], [1.522, 10.064, 7.663]], "O": [[3.46, 11.723, 0.082], [6.371, 11.325, 1.551], [5.963, 10.23, 10.651], [8.928, 5.856, 1.941], [3.59, 4.736, 6.623], [1.308, 3.105, 7.361], [4.034, 10.645, 3.609], [9.246, 1.542, 0.94], [11.628, 3.868, 1.168], [3.271, 10.263, 6.537], [6.167, 8.446, 2.594], [0.974, 7.262, 3.51], [3.088, 4.489, 11.309], [0.558, 0.955, 1.204], [1.262, 4.028, 4.05], [7.012, 5.745, 9.326], [4.104, 5.201, 2.948], [1.097, 6.554, 0.564], [0.874, 9.334, 11.731], [3.937, 6.539, 9.11], [3.374, 2.563, 1.665], [3.738, 1.199, 7.28], [6.152, 7.249, 6.313], [5.895, 1.197, 9.817], [10.087, 3.857, 4.362], [4.362, 1.546, 4.239], [4.823, 3.766, 9.242], [11.814, 9.457, 8.815], [9.054, 7.408, 11.02], [9.379, 7.906, 4.781], [9.041, 4.121, 7.611], [6.423, 7.754, 11.732], [2.385, 1.745, 9.941], [6.163, 3.669, 0.45], [10.452, 0.196, 3.358], [9.078, 1.355, 9.876], [9.406, 4.067, 10.999], [7.521, 2.356, 3.178], [1.3, 10.097, 2.436], [5.973, 9.857, 7.722], [3.689, 7.56, 4.979], [8.968, 7.883, 7.99], [6.93, 10.911, 4.609], [11.14, 11.641, 10.939], [9.755, 10.404, 6.625], [6.429, 4.535, 4.849], [1.752, 7.689, 7.161], [0.693, 11.906, 8.025], [8.728, 10.279, 9.833], [0.522, 9.844, 5.862], [8.974, 10.381, 0.984], [11.62, 6.514, 9.895], [3.663, 7.537, 11.858], [11.488, 5.969, 6.01], [1.286, 1.13, 4.338], [6.629, 2.698, 7.246], [10.748, 8.081, 1.47], [10.141, 1.559, 6.459], [2.805, 9.778, 9.35]]}}, "run_times": ["melt and quench on the learned potential PET-MAD-S 1.6 (with VASP's single points, to correct its pressure), 6 runs (98 to 100 atoms): 7,832 to 8,561 s each on 4 vCPUs (AMD EPYC).", "r²SCAN+rVV10 relaxation in VASP, 6 runs (98 to 100 atoms): 824 to 1,807 s each on 16 vCPUs (AMD EPYC, Intel Xeon).", "r²SCAN response to a field in VASP, 4 runs (98 to 100 atoms): 1,820 to 6,461 s each on 16 vCPUs (AMD EPYC, Intel Xeon).", "r²SCAN+rVV10 force constants in VASP, 4 runs (98 to 100 atoms): 1,867 to 3,604 s each on 16 vCPUs (AMD EPYC, Intel Xeon).", "r²SCAN+rVV10 elastic constants in VASP, 6 runs (98 to 100 atoms): 1,838 to 5,364 s each on 16 vCPUs (AMD EPYC, Intel Xeon).", "HSE06 levels in VASP, 4 runs (98 to 100 atoms): 475 to 645 s each on 16 vCPUs (AMD EPYC, Intel Xeon).", "r²SCAN optical spectrum in VASP, 4 runs (98 to 100 atoms): 1,437 to 2,935 s each on 16 vCPUs (AMD EPYC)."]}